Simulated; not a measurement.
{"formula": "Ca3Ag3Al8", "space_group": "Immm", "property": "electric field gradients and quadrupole couplings", "method": {"name": "r²SCAN", "program": "dft", "known_error": "In our tests on 74 crystals, 83 quadrupole couplings of various elements lay typically 10% from the measured ones, and within 25% four times in five, though small ones can be far off."}, "notes": ["The gradients are for atoms at rest. Vzz is the tensor's principal value of largest size. A coupling is the size of eQVzz/h, for the isotope's tabulated quadrupole moment Q (Stone, IAEA, INDC(NDS)-0833, 2021). A site's number counts its element's sites in the structure's order."], "caution": "Some of these results are doubtful; see the notes after them.", "values": {"sites": {"Ca1": {"Vzz_1e21_V_per_m2": -1.06, "asymmetry": 0.38, "isotope": "43Ca", "quadrupole_coupling_size_MHz": 1.05, "highest_NQR_line_MHz": 0.221}, "Ca2": {"Vzz_1e21_V_per_m2": 0.9, "asymmetry": 0.35, "isotope": "43Ca", "quadrupole_coupling_size_MHz": 0.886, "highest_NQR_line_MHz": 0.188}, "Ag1": {"Vzz_1e21_V_per_m2": 2.87, "asymmetry": 0.95}, "Ag2": {"Vzz_1e21_V_per_m2": 3.05, "asymmetry": 0.85}, "Al1": {"Vzz_1e21_V_per_m2": 1.54, "asymmetry": 0.49, "Vzz_axis": "at 74° to its shortest bond (to Al)", "isotope": "27Al", "quadrupole_coupling_size_MHz": 5.45, "highest_NQR_line_MHz": 1.57}, "Al2": {"Vzz_1e21_V_per_m2": 0.84, "asymmetry": 0.25, "Vzz_axis": "at 75° to its shortest bond (to Ag)", "isotope": "27Al", "quadrupole_coupling_size_MHz": 2.96, "highest_NQR_line_MHz": 0.877}}}, "structure": {"cell": {"a": 4.401, "b": 10.127, "c": 12.664}, "sites": [["Ca", "2a", 0, 0, 0], ["Ca", "4i", 0, 0, 0.3045], ["Ag", "2d", 0.5, 0, 0.5], ["Ag", "4h", 0, 0.2035, 0.5], ["Al", "8l", 0, 0.2809, 0.1315], ["Al", "8l", 0, 0.3673, 0.3373]], "relaxed_in": "r²SCAN", "starting_structure": "a calculated one from the Alexandria database"}, "ground_state": {"method": "r²SCAN", "program": "dft", "energy_above_hull_meV_per_atom": 30, "magnetic_order": "none"}, "notes_on_the_results": {"notes": ["By Löwdin's projections, Al1's p orbital along the axis of Vzz holds 0.75 electrons, and the two across it 0.85 each on average; Al2's p orbital along the axis of Vzz holds 0.77 electrons, and the two across it 0.82 each on average. These counts move charge from anions to cations, so they compare only between sites with like neighbours, and to about 0.03 electron. In our tests an imbalance of under 0.2 electron followed the gradient poorly.", "At Ca1, Ca2, Ag1 and Ag2, a coarser mesh of k-points may change the gradient by up to a quarter, or by 0.04 × 10²¹ V/m² where it is small.", "Where the asymmetry is near 1, Vzz's sign and axis say little."]}, "run_times": {"this_property": ["r²SCAN single point with electric field gradients, 2 runs (14 atoms): 8 s (324 k-points) and 14 s (675 k-points) on 16 vCPUs (AMD EPYC).", "r²SCAN single point (14 atoms, 324 k-points): 10 s on 16 vCPUs (AMD EPYC).", "Together these used 8.5 vCPU-minutes."]}}